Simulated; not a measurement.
{"material": "amorphous SiO₂/largely crystalline HfO₂ with an oxide layer of Tm, at 10.9×10¹⁴ cations/cm²", "family": "thinner and thicker dipole layers between amorphous silica and largely crystalline hafnia", "design": {"dopant": "Tm", "codopant": null, "share": 50, "cations": 12}, "added_cations_1e14_per_cm2": {"Tm": 10.88}, "method": "Learned potentials made this structure. NEP89 quenched the two films, and PET-MAD relaxed them, and then, with every mass set to 25 u, melted the middle of the stack at 5000 K, held it at 3200 K for 4.5 ps, cooled it to 1400 K in 9 ps and then to 100 K, and relaxed it. r²SCAN in our DFT code at 500 eV (PAW, Γ point, dipole correction) then relaxed it for up to 12 steps, towards 0.12 eV/Å. Atoms tagged 0 stayed where the potentials put them, and those tagged 2 moved as one body. The undoped stacks' and crystalline oxides' values were calculated beforehand in our DFT code, with the same PAW files. A threshold shift is the vacuum step of a blank, which is the same stack with a layer of HfO₂, less this stack's. The learned potential is poor for open 4f shells, so it melted Lu in place of Tm, and only the DFT relaxation tells the two apart. There Tm is trivalent, with its 4f electrons held in the core, so their levels are left out of the gap. The blank's layer has as many cations as this one. What HSE06 adds to the blank is taken from a blank with eight. No cell was tested for whether bonds still join the silica to the hafnia.", "check_against_measurements": "At this dose the method failed its check. With La, Al and Y, mean shifts from the blank were 0.37 V off, where predicting no shift gives 0.29, though the three came out in the measured order. From the stack with no layer, which wasn't the check's zero, they were 0.20 V off. The measured values were interpolated or scaled from other doses, and the other elements and quantities are unchecked at this one. No measured shift was compared for Tm.", "limits": "There is no silicon channel, gate metal or fixed charge, and the layer was put at the interface by hand. The potentials have no explicit long-range electrostatics. PET-MAD's energies favour large dipoles more than r²SCAN's do, so it probably exaggerates differences between layers. The slab's free faces can set its gap. The melt's height is fixed by an assumed volume for each oxide, which the added thickness mostly repeats.", "note": "This is one small glass. Its step scatters from glass to glass by 0.6 to 1.2 V, depending on the layer, so only the mean of many is a prediction. A state's shares are as our DFT code divides it among the atoms, and another division would give other shares.", "caution": "Some of these results are doubtful; see the notes after them.", "zero_of_the_shifts": "The blank only adds HfO₂ to HfO₂, which should shift nothing, yet its vacuum step lies 0.41 ± 0.05 V from that of the stack with no layer, for an unknown cause. So the zero of these shifts is unsure by about that much, and those from the blank were mostly more negative than the measured ones. This layer's mean shift is negative from the blank and positive from the stack with no layer, so the calculation doesn't show which way it moves a threshold.", "threshold_shift_of_all_cells_V": {"mean": -0.392, "standard_error": 0.08, "cells": 128, "mean_from_the_stack_with_no_layer": 0.018}, "r2SCAN": {"vacuum_step_hafnia_less_silica_eV": -1.778, "slab_gap_eV": 3.733, "highest_filled_state_shares": {"Si": 0.03, "O": 0.95, "Hf": 0.0, "Tm": 0.02}, "lowest_empty_state_shares": {"Si": 0.0, "O": 0.41, "Hf": 0.57, "Tm": 0.02}, "threshold_shift_V": 0.052, "largest_force_left_eV_per_angstrom": 0.298, "dopants": {"Tm": {"effective_coordination_number": 5.15, "oxygen_bond_angstrom": 2.21, "share_of_its_oxygens_on_Si": 0.43, "share_of_its_oxygens_on_Hf": 0.59}}, "Si_O_Si_bridges": 41, "oxygens_on_one_Si": 16, "O_O_bonds": 0}, "structure_from_the_learned_potentials": {"cell_angstrom": [10.5, 10.5, 30.0], "elements": "Si Si O O O O Si Si O Si Si Si O O Si O O O O O Si Si Si O Si Si O O Si Si O Si O O O O O Si Si O O O O O O O O O O O Si O Si O O O Si O O O Si O O O O O O O O Si Si O O O O O O O O Hf Hf O Hf Hf O O Hf O O Hf Hf O O O Hf O O O O O O O Hf O O Hf Hf Hf Hf O O Hf Hf O O O Hf Hf O O O O O O Hf O O Hf Hf O O O O Hf O O Hf O O O Hf O Hf O O O O O Tm Tm O O O Tm O O O O O Tm Tm Tm Tm Tm Tm Tm O O O O Tm Tm O O", "tags": "010100010111011111010101011000001110111100011011101101011010000110011010122222112222222112211212121211111112222112212221112122121212211111221111111111111111111111111111111111", "positions_angstrom": [[0.085, 1.847, 6.178], [1.099, 8.195, 9.267], [5.733, 1.923, 8.841], [9.509, 0.974, 11.296], [9.48, 2.924, 5.547], [9.494, 8.159, 6.118], [8.336, 3.964, 6.174], [1.826, 8.466, 12.23], [6.788, 7.422, 5.888], [3.373, 4.561, 10.808], [5.871, 1.61, 10.474], [4.213, 0.386, 12.755], [6.843, 3.628, 5.599], [1.856, 4.052, 16.309], [4.515, 7.235, 11.028], [0.607, 1.492, 15.511], [5.813, 7.493, 11.974], [8.773, 9.294, 9.862], [8.656, 5.58, 6.07], [8.195, 7.567, 13.287], [0.212, 9.227, 6.469], [9.627, 2.579, 11.563], [4.4, 2.756, 8.446], [8.341, 2.977, 12.584], [8.275, 7.118, 6.55], [8.816, 7.693, 9.561], [1.494, 8.948, 10.662], [4.267, 8.167, 5.107], [3.259, 9.254, 5.857], [3.869, 7.798, 8.225], [1.657, 8.867, 5.746], [5.261, 3.991, 5.86], [5.981, 3.499, 13.835], [8.037, 6.915, 10.703], [0.97, 9.13, 13.603], [4.216, 2.88, 5.235], [3.234, 7.442, 12.056], [5.373, 9.274, 14.945], [7.324, 6.874, 12.145], [3.765, 3.285, 9.834], [1.594, 2.156, 5.629], [10.28, 0.24, 5.982], [2.362, 7.375, 8.653], [4.62, 8.114, 9.653], [4.485, 5.713, 10.464], [8.092, 7.309, 8.17], [8.511, 1.337, 8.939], [3.409, 4.52, 12.494], [6.243, 3.038, 11.166], [3.715, 9.208, 7.428], [6.84, 3.721, 12.506], [3.005, 9.82, 12.684], [5.203, 6.975, 5.786], [5.596, 6.416, 20.494], [8.313, 3.641, 7.755], [6.606, 4.023, 19.034], [8.479, 0.328, 10.187], [0.012, 2.103, 7.78], [10.351, 7.194, 9.532], [4.516, 6.73, 7.226], [3.172, 1.799, 5.906], [5.078, 5.465, 5.161], [3.427, 1.845, 7.517], [1.847, 4.909, 10.533], [9.638, 3.362, 10.125], [3.462, 0.288, 5.35], [4.916, 3.97, 7.473], [2.956, 2.379, 21.207], [6.977, 0.467, 10.76], [9.313, 2.744, 8.648], [0.69, 5.063, 15.611], [0.502, 9.185, 8.088], [10.156, 5.197, 14.284], [4.331, 4.16, 23.08], [1.855, 2.404, 24.838], [4.664, 5.909, 24.892], [9.913, 2.402, 24.893], [1.855, 5.907, 24.839], [7.473, 0.485, 19.251], [1.972, 0.498, 20.786], [3.221, 9.406, 23.365], [7.104, 9.408, 24.837], [5.809, 7.655, 24.466], [0.557, 4.151, 24.468], [4.331, 0.657, 23.081], [1.803, 7.657, 22.879], [0.556, 7.653, 24.466], [2.982, 6.114, 21.27], [7.438, 7.889, 18.509], [0.559, 0.652, 24.468], [8.472, 9.405, 23.365], [0.482, 1.849, 20.472], [1.942, 5.839, 14.625], [9.583, 0.654, 23.08], [3.579, 10.256, 17.751], [7.054, 7.653, 22.879], [0.493, 6.261, 16.774], [1.855, 9.404, 24.838], [5.718, 2.642, 16.957], [7.105, 5.908, 24.839], [4.452, 8.33, 18.292], [7.489, 5.789, 16.651], [6.172, 0.548, 20.734], [9.006, 4.924, 18.71], [8.236, 9.48, 21.23], [7.268, 7.73, 20.62], [6.38, 4.514, 20.86], [3.22, 5.908, 23.365], [5.806, 0.655, 24.467], [4.663, 9.405, 24.892], [7.101, 2.404, 24.837], [9.028, 6.59, 17.677], [0.719, 8.771, 17.99], [9.914, 5.903, 24.89], [1.804, 4.156, 22.882], [4.374, 10.284, 15.815], [8.47, 2.402, 23.366], [8.471, 5.903, 23.365], [4.661, 2.409, 24.893], [8.552, 2.424, 21.148], [3.703, 4.539, 19.283], [0.362, 9.74, 20.959], [9.581, 4.151, 23.081], [2.115, 7.362, 19.116], [3.221, 2.408, 23.365], [7.053, 0.655, 22.881], [9.991, 3.871, 16.281], [5.806, 4.157, 24.468], [2.256, 4.246, 20.702], [7.051, 4.157, 22.882], [0.419, 5.191, 20.89], [1.804, 0.658, 22.88], [9.582, 7.654, 23.078], [0.885, 2.518, 17.308], [3.721, 1.445, 13.876], [8.029, 5.84, 21.203], [4.019, 7.769, 20.225], [2.011, 9.358, 16.542], [4.332, 7.657, 23.078], [9.913, 9.403, 24.892], [9.409, 0.529, 20.239], [1.235, 3.865, 18.928], [9.801, 3.679, 20.007], [5.672, 9.001, 20.754], [6.652, 9.17, 15.953], [9.974, 7.575, 19.23], [4.877, 7.742, 14.842], [2.811, 1.685, 17.568], [4.716, 2.728, 18.758], [10.08, 7.512, 14.136], [5.551, 10.187, 13.575], [7.894, 1.965, 15.55], [7.093, 5.292, 12.414], [5.8, 7.126, 16.902], [9.932, 10.277, 18.411], [9.558, 8.399, 16.584], [9.525, 2.383, 18.394], [4.656, 0.587, 19.315], [2.018, 10.065, 18.983], [3.981, 5.788, 14.293], [8.061, 9.792, 17.451], [2.074, 0.101, 14.743], [1.227, 5.05, 12.51], [5.731, 1.852, 15.085], [2.601, 5.559, 17.734], [9.584, 2.71, 14.544], [0.75, 7.125, 12.381], [4.276, 5.711, 16.454], [3.098, 9.273, 21.274], [4.614, 0.976, 11.309], [0.797, 7.342, 20.914], [7.791, 3.55, 17.269], [5.682, 2.522, 20.882], [0.303, 2.983, 12.571]]}, "structure_after_r2SCAN": {"cell_angstrom": [10.5, 10.5, 30.0], "elements": "Si Si O O O O Si Si O Si Si Si O O Si O O O O O Si Si Si O Si Si O O Si Si O Si O O O O O Si Si O O O O O O O O O O O Si O Si O O O Si O O O Si O O O O O O O O Si Si O O O O O O O O Hf Hf O Hf Hf O O Hf O O Hf Hf O O O Hf O O O O O O O Hf O O Hf Hf Hf Hf O O Hf Hf O O O Hf Hf O O O O O O Hf O O Hf Hf O O O O Hf O O Hf O O O Hf O Hf O O O O O Tm Tm O O O Tm O O O O O Tm Tm Tm Tm Tm Tm Tm O O O O Tm Tm O O", "tags": "010100010111011111010101011000001110111100011011101101011010000110011010122222112222222112211212121211111112222112212221112122121212211111221111111111111111111111111111111111", "positions_angstrom": [[0.085, 1.847, 6.178], [1.082, 8.172, 9.232], [5.733, 1.923, 8.841], [9.55, 0.933, 11.296], [9.48, 2.924, 5.547], [9.494, 8.159, 6.118], [8.336, 3.964, 6.174], [1.8, 8.365, 12.117], [6.788, 7.422, 5.888], [3.344, 4.508, 10.686], [5.875, 1.543, 10.432], [4.276, 0.162, 12.56], [6.843, 3.628, 5.599], [1.807, 3.698, 16.061], [4.47, 7.138, 10.927], [0.637, 1.021, 15.364], [5.758, 7.387, 11.873], [8.773, 9.235, 9.911], [8.656, 5.58, 6.07], [8.066, 7.547, 13.202], [0.212, 9.227, 6.469], [9.683, 2.55, 11.503], [4.4, 2.756, 8.446], [8.389, 2.934, 12.503], [8.275, 7.118, 6.55], [8.817, 7.636, 9.566], [1.458, 8.949, 10.605], [4.267, 8.167, 5.107], [3.259, 9.254, 5.857], [3.869, 7.798, 8.225], [1.657, 8.867, 5.746], [5.261, 3.991, 5.86], [6.136, 3.281, 13.875], [8.047, 6.78, 10.673], [0.96, 9.086, 13.448], [4.216, 2.88, 5.235], [3.162, 7.285, 11.906], [5.477, 8.952, 14.673], [7.253, 6.782, 12.074], [3.719, 3.19, 9.815], [1.594, 2.156, 5.629], [10.28, 0.24, 5.982], [2.362, 7.375, 8.653], [4.63, 8.107, 9.63], [4.464, 5.642, 10.307], [8.092, 7.309, 8.17], [8.534, 1.325, 8.963], [3.438, 4.361, 12.327], [6.19, 2.946, 11.198], [3.715, 9.208, 7.428], [6.873, 3.622, 12.493], [3.068, 9.615, 12.564], [5.203, 6.975, 5.786], [5.657, 6.044, 20.188], [8.313, 3.641, 7.755], [6.658, 3.724, 18.69], [8.507, 0.284, 10.188], [0.012, 2.103, 7.78], [10.35, 7.149, 9.485], [4.516, 6.73, 7.226], [3.172, 1.799, 5.906], [5.078, 5.465, 5.161], [3.427, 1.845, 7.517], [1.827, 4.882, 10.421], [9.666, 3.37, 10.108], [3.462, 0.288, 5.35], [4.916, 3.97, 7.473], [3.036, 1.996, 20.845], [7.017, 0.451, 10.776], [9.313, 2.744, 8.648], [0.671, 4.81, 15.352], [0.502, 9.185, 8.088], [10.171, 5.333, 14.133], [4.4, 3.765, 22.714], [1.923, 2.009, 24.471], [4.732, 5.514, 24.525], [9.982, 2.007, 24.526], [1.924, 5.512, 24.472], [7.568, 0.12, 18.828], [2.044, 0.132, 20.42], [3.29, 9.011, 22.998], [7.172, 9.013, 24.47], [5.877, 7.26, 24.1], [0.626, 3.757, 24.101], [4.4, 0.262, 22.714], [1.872, 7.262, 22.513], [0.625, 7.258, 24.1], [3.051, 5.716, 20.924], [7.446, 7.41, 18.218], [0.628, 0.258, 24.101], [8.54, 9.01, 22.998], [0.572, 1.479, 20.023], [2.071, 5.446, 14.478], [9.652, 0.259, 22.713], [3.688, 9.823, 17.482], [7.122, 7.258, 22.513], [0.552, 5.923, 16.609], [1.923, 9.01, 24.471], [5.907, 2.203, 16.71], [7.174, 5.513, 24.473], [4.512, 7.954, 18.002], [7.57, 5.468, 16.294], [6.309, 0.139, 20.358], [9.083, 4.614, 18.329], [8.279, 9.137, 20.851], [7.352, 7.354, 20.241], [6.421, 4.155, 20.522], [3.289, 5.514, 22.999], [5.875, 0.26, 24.101], [4.732, 9.011, 24.525], [7.17, 2.01, 24.47], [9.044, 6.332, 17.361], [0.801, 8.402, 17.652], [9.983, 5.508, 24.523], [1.872, 3.761, 22.515], [4.468, 9.959, 15.548], [8.539, 2.008, 22.999], [8.54, 5.509, 22.998], [4.73, 2.014, 24.526], [8.646, 2.021, 20.782], [3.751, 4.143, 18.956], [0.425, 9.387, 20.598], [9.65, 3.756, 22.714], [2.171, 6.985, 18.799], [3.29, 2.013, 22.998], [7.122, 0.26, 22.514], [9.969, 3.498, 15.775], [5.875, 3.762, 24.102], [2.306, 3.86, 20.358], [7.12, 3.762, 22.515], [0.469, 4.832, 20.569], [1.872, 0.263, 22.513], [9.651, 7.26, 22.711], [0.964, 2.158, 17.063], [3.853, 1.235, 13.697], [8.104, 5.42, 20.833], [4.094, 7.38, 19.928], [2.144, 8.917, 16.239], [4.401, 7.263, 22.712], [9.982, 9.008, 24.525], [9.495, 0.157, 19.841], [1.261, 3.532, 18.617], [9.837, 3.368, 19.653], [5.749, 8.616, 20.41], [6.736, 8.852, 15.696], [10.0, 7.29, 18.922], [4.949, 7.44, 14.602], [2.867, 1.298, 17.258], [4.793, 2.338, 18.459], [9.985, 7.493, 13.998], [5.63, 9.928, 13.333], [8.017, 1.129, 15.353], [6.969, 5.214, 12.424], [5.913, 6.824, 16.639], [10.09, 9.995, 18.011], [9.624, 8.133, 16.223], [9.53, 2.079, 18.01], [4.731, 0.194, 19.009], [2.105, 9.659, 18.652], [4.127, 5.454, 14.097], [8.271, 9.926, 16.814], [2.241, -0.165, 14.602], [1.229, 5.008, 12.416], [5.796, 1.445, 14.846], [2.662, 5.223, 17.405], [9.645, 2.048, 14.318], [0.726, 7.064, 12.269], [4.411, 5.353, 16.229], [3.154, 8.889, 20.926], [4.602, 0.801, 11.13], [0.855, 6.981, 20.56], [7.853, 3.324, 16.953], [5.794, 2.124, 20.503], [0.36, 2.873, 12.533]]}, "notes_on_the_results": {"known_limit": "Where our DFT code holds a lanthanide's 4f shell in the core, it uses pslibrary's PAW files with an added f projector. That projector was set by agreement with VASP, so a repeat in VASP isn't wholly independent. "}, "run_times": ["melt and quench of 2 cells with the learned potential PET-MAD, 64 runs (174 atoms): 3,238 to 5,021 s each on 4 vCPUs (AMD EPYC).", "r²SCAN relaxation in our DFT code, 128 runs (174 atoms): 156 to 1,093 s each on 16 vCPUs (AMD EPYC, Intel Xeon).", "HSE06 single point in our DFT code, 4 runs (174 atoms): 609 to 1,750 s each on 16 vCPUs (AMD EPYC, Intel Xeon)."]}